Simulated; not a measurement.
{"formula": "BaSnTeO6", "space_group": "P312", "property": "second-order optical susceptibility", "method": {"name": "r²SCAN perturbation theory to third order, for the electrons at low frequency with the ions held", "program": "The DFT code, with our own scripts for the figures over directions", "known_error": "In our tests on 17 crystals with gaps over 1.5 eV in r²SCAN, a main entry was typically 15% from the one measured with infrared light and at worst 3 times it, in NaNO₂, and small entries were far rougher."}, "notes": ["The response has local fields but no excitons, and keeps r²SCAN's own gap, which is about 3.5 eV on its k-mesh, though a mesh can miss the band edges.", "d is half of χ⁽²⁾, in Voigt's notation with x along a and z along c. Symmetry, and Kleinman's at low frequency, gives the entries that aren't listed, and all change sign in the inverted crystal.", "A powder's d is Kurtz and Perry's root mean square over orientations, which ignores phase matching. The largest d is a size, without its sign.", "Miller's ratio is the powder's d over the cube of the mean linear susceptibility.", "A direction in square brackets is a lattice vector's.", "The values leave out spin–orbit coupling.", "The remaining notes are on the crystal's structure and ground state.", "The gap in r²SCAN is typically 20 to 30% too narrow, by our tests."], "structure": {"cell": {"a": 5.352, "c": 5.778}, "sites": [["Ba", "1a", 0, 0, 0], ["Sn", "1d", "1/3", "2/3", 0.5], ["Te", "1f", "2/3", "1/3", 0.5], ["O", "6l", 0.3922, 0.0184, 0.6927]], "relaxed_in": "r²SCAN", "starting_structure": "a calculated one, made by putting other elements into a structure from the Materials Project or the Crystallography Open Database and relaxing it with the learned potential PET-OMat"}, "values": {"powder_d_pm_per_V": 0.25, "largest_d_with_pump_and_harmonic_polarised_alike_pm_per_V": 0.36, "light_polarised_for_that_d": "along [1 −1 0]", "d_pm_per_V": {"d22": 0.36}, "refractive_indices_for_light_polarised": {"across c": 1.838, "along c": 1.71}, "miller_ratio_pm_per_V": 0.023}, "ground_state": {"method": "r²SCAN", "program": "dft", "energy_above_hull_meV_per_atom": 0, "magnetic_order": "none"}, "run_times": {"this_property": ["r²SCAN DFPT Raman tensors and χ⁽²⁾ with their ground state (9 atoms, 3×3×3 k-mesh, 4×4×4 k-mesh for the density and further k-points of its own for the field's response): 22 s on 16 vCPUs (AMD EPYC)."]}}